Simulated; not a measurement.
{"formula": "La4Mg5Co2", "space_group": "P2/m", "property": "orbital make-up of the electronic states", "method": {"name": "r²SCAN, with Löwdin's projections of the states", "program": "our DFT code", "known_error": "In our tests on 61 crystals, our DFT code and VASP agreed within 0.05 eV on a centre and 1 point on a share nine times in ten, but another choice of orbitals often changes a share by 10 to 60% of itself, and typically moves a centre by 0.1 eV, or by 0.3 for an early metal's d and 0.7 for a metal's p."}, "notes": ["Our DFT code projects the states on free atoms' orbitals, made orthogonal by Löwdin's method, and our own script averages over energy, so counts and shares are approximate.", "A shell's centre is the mean energy of the middle 80% of its filled states, over all its element's atoms, and its marks are the means around their 10% and 90% points. Its count includes its share of the bonds, so a formally empty shell has one too.", "Energies are from the Fermi level, and states are counted down to −12 eV, or −17 for La 5d. A shell may have gaps between its marks, so its centre is a mean and needn't be a level. Weight in a distant band can pull a mark far out, and the centre too.", "Densities of states are of both spins, and are converged to about 5%, except beside narrow peaks and in dips. Those at the Fermi level are averaged over about 0.1 eV, so beside a steep edge they take in its tail.", "The rest of the states lies in shells that aren't named, such as most elements' outer s, or in no orbital, as between the atoms. Most metals' empty p shells aren't projected on, so their neighbours' counts and shares take in part of that weight.", "The d shell of La is wide enough to take in part of the neighbours' states, so its weight in the filled states and at the Fermi level can be too high.", "The f shell of La is empty in the free atom, so its count is mixed in from other states, and its weight in the filled states and at the Fermi level depends much on the projection.", "The remaining notes are on the crystal's structure and ground state.", "r²SCAN puts the magnetic metals Cr, Fe and Co too low in energy beside many of their compounds, so one that has been made can seem unstable, most of all where that element is among its competing phases."], "structure": {"cell": {"a": 8.176, "b": 3.679, "c": 9.902, "beta": 94.85}, "sites": [["La", "2m", 0.3009, 0, 0.5514], ["La", "2m", 0.3357, 0, 0.1688], ["Mg", "1b", 0, 0.5, 0], ["Mg", "2n", 0.0441, 0.5, 0.328], ["Mg", "2n", 0.3123, 0.5, 0.8522], ["Co", "2n", 0.4155, 0.5, 0.3553]], "relaxed_in": "r²SCAN", "starting_structure": "a calculated one from the Alexandria database"}, "values": {"filled_shells": {"La 5d": {"electrons_per_atom": 2.7, "centre_eV": -1.64, "lower_mark_eV": -3.1, "upper_mark_eV": -0.3}, "La 4f": {"electrons_per_atom": 0.2, "centre_eV": -1.17, "lower_mark_eV": -2.3, "upper_mark_eV": -0.2}, "Co 3d": {"electrons_per_atom": 8.0, "centre_eV": -1.38, "lower_mark_eV": -2.2, "upper_mark_eV": -0.7}}, "states_at_the_fermi_level_per_eV_per_atom": 0.76, "mean_states_per_eV_per_atom_in_ranges_from_the_fermi_level": {"−1.5 to 0 eV": 1.17, "−0.3 to 0 eV": 0.79, "0 to 0.3 eV": 0.83, "0 to 1.5 eV": 0.82}, "shares_at_the_fermi_level_percent": {"La 5d": 48, "Co 3d": 15, "La 4f": 4, "the rest": 33}, "states_at_the_fermi_level_per_eV_per_atom_of_its_element": {"La 5d": 0.99, "La 4f": 0.092, "Co 3d": 0.62}}, "ground_state": {"method": "r²SCAN", "program": "our DFT code", "energy_above_hull_meV_per_atom": 140, "magnetic_order": "none"}, "notes_on_the_results": {"notes": ["Within 1.5 eV of the Fermi level the density of states, per eV and atom and averaged over about 0.1 eV, is highest (1.96) at −1.45 eV. It stays above half of that from −1.88 to −0.78 eV, which reaches beyond those 1.5 eV. Within 1.5 eV of the Fermi level it is lowest (0.66) at −0.60 eV."]}, "run_times": {"this_property": ["Our DFT code, r²SCAN single point with density of states (11 atoms, 200 k-points, 1,008-point k-mesh for the density of states): 48 s on 16 vCPUs (AMD EPYC)."]}}